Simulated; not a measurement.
{"subject": "A step of wet etching: the Ge–O bond of Ge(OH)₃–OGe(OH)₃, attacked in water by HF, with 4 further water molecules", "context": "The cluster is a free molecule that stands for one site of GeO₂, with no lattice to hold it. The etchant is met in dilute HF. Clusters and etchants are crossed systematically, so this needn't be a workable etch, and one step's rate isn't a film's etch rate.", "cluster_smiles": "[OH][Ge]([OH])([OH])[O:2][Ge:1]([OH])([OH])[OH]", "etchant_smiles": "[FH:3]", "numbered_atoms": "1 is the centre, 2 leaves it, and 3 or an atom like it attacks. Protons on N, O, S and halogens are free to move, so the names are of the starting forms.", "total_charge": 0, "method": {"search": "A learned potential (OrbMol-v2), with a correction for the solvent that we fitted to DFT, searched at random for the complexes, intermediates and saddles, with protons passing directly or by way of the other molecules. It kept only paths on which the named etchant breaks the named bond, though a water may bind the centre too, and which leave the cluster's other bonds whole. So an attack by another of the molecules, on another bond or on a capping group may be faster. Most of that search ran on a quicker network that we taught to copy the potential, which then refined the lowest. All structures are closed shells, so no path by way of radicals, or of the solid's own electrons and holes, was searched.", "structures_and_vibrations": "B3LYP-D4 in PySCF, in a C-PCM continuum of water with SMD's radii (but at least 2 Å for metals), then converged the lowest candidates, followed each saddle downhill to both its ends by relaxations in short steps, and gave the vibrations, by differences of its forces. Its basis is def2-SVP on H to F, and def2-TZVP on heavier atoms without the main groups' f functions, with diffuse functions on N, chalcogens and halogens. Every structure, vibration and energy here is from DFT or beyond. ", "energies": "Final energies are single points by PySCF, in the def2-TZVPD basis with density fitting, in SMD's continuum of water at 25 °C, with SMD18's radii for Br and I and at least 2 Å for each metal. Elements past Kr have def2's scalar-relativistic core potentials, and there is no other relativity, no spin–orbit coupling and no counterpoise correction. The second continuum is C-PCM, with 1.2 times the van der Waals radii (1.32 Å for H, and at least 2.4 Å for metals) and no surface tensions. The values in a vacuum are on the same structures. There most ions with two or more negative charges don't bind their last electrons, which only the basis holds in. CCSD(T) is a composite estimate of its basis limit in a vacuum, with ωB97M-V's solvation energy added: Hartree–Fock in quadruple zeta, MP2's correlation extrapolated from triple and quadruple zeta (both by PySCF), and Psi4's DLPNO-CCSD(T) less its local MP2 in triple zeta, with its normal cut-offs, but for a tight one on pairs and looser ones on triples. The bases are jun-cc-pV(n+d)Z for H, B to F and Al to Cl, cc-pwCVnZ for the d block, and aug-cc-pwCVnZ less its highest diffuse shell for the heavier p block, with core potentials from Cu on. The d block's outer cores and the heavier p block's d shells are correlated, and other cores are frozen. On 14 small reactions of ours, the local approximation was 0.014 eV (0.6% of their mean size) from canonical CCSD(T) on average, and at most 0.04 eV (3%), and bound every complex a little too weakly.", "charges_and_bond_orders": "Charges, Wiberg's bond orders (both in intrinsic atomic orbitals) and frontier levels are ωB97M-V's in SMD. Atoms are numbered by their lines in that point's own structure, and angles are in degrees.", "free_energies": "A free energy adds to each method's energy the zero-point and thermal terms of a rigid rotor and harmonic oscillator, with Grimme's free-rotor entropy for soft modes, at 1 mol/L. Each state is the lowest arrangement that was found for it, with no symmetry number or entropy of conformers, so values are for one bond. Changes of conformer and of hydrogen bonds, the moves of protons away from an intermediate's centre or within the reactants' and products' complexes, and a metal's uptake of water are all taken to be fast.", "barriers_and_rates": "The barrier is the largest rise in free energy along the path, from the separate reactants, their complex, or any intermediate that is reached before that rise's top. B3LYP-D4, with estimated thermal terms, judges which minima off the path are so reached. But where such a minimum seemed deep enough to raise the barrier, and its way in lay within about 30 kJ/mol of that top, ωB97M-V at 25 °C settles it for all methods. Every method's barrier is along the path that is lowest by ωB97M-V, which needn't be its own lowest. Rates are Eyring's, with no tunnelling or recrossing. The continuum is that of pure water at 25 °C at every temperature, which is a rough stand-in for a hot or concentrated bath, and its own entropy is counted in the energy. Bringing molecules together costs a gas's entropy here, so a barrier from the separate reactants probably grows too fast with temperature, by roughly 15 kJ/mol in 100 K, and these rates give no reliable activation energy."}, "known_errors": "These calculations missed their check against measurements, in every method. On 31 measured rates of molecules in water, ωB97M-V's barriers are 13 kJ/mol (17%) off on average, which is over a hundredfold in rate. It orders 49 of 53 clearly different pairs of molecules' rates rightly, but its differences are about as far off as the measured ones are large. Against 19 etch rates of Si, Ge and their compounds, each taken as one site's barrier, it's 27 kJ/mol (30%) off, and orders only 16 of 21 clear pairs rightly, so it doesn't predict selectivities. Its 22 activation energies are 30 kJ/mol (51%) too low on average. No molecule tested an oxidation, fluoride's attack on Si, or any bond of Si or Ge but Si–O, and nothing tested HfO₂, ZrO₂, a low-k film or any III–V compound but AlN. In our own tests, three new searches in place of the one, with an earlier and less thorough way of following them up, moved 102 barriers by 4 kJ/mol (6%) on average, 13 of them by over 10, and by at most 26. Converging and vibrating the structures again in a triple-zeta basis on every atom moved 21 smaller cases' barriers by 1.2 kJ/mol (1.4%) on average, and by at most 4. The forces leave out the grid's response. Adding it, on a finer grid, moved 34 structures' free energies by 0.3 kJ/mol on average (0.4% of a typical barrier), and by at most 3.", "separate_reactants": {"about": "The zero of every level is the cluster alone at 1 mol/L, and the etchant together with its waters at 1 mol/L, each in the continuum.", "cluster": {"centre": "Ge6", "centre's_charge": 1.8, "centre's_neighbours": [{"atoms": "Ge6–O5", "group": "O(Ge), which leaves", "length_ang": 1.78, "bond_order": 0.73, "charge": -0.94, "hydrogen_bonds_accepted": 0}, {"atoms": "Ge6–O7", "group": "OH", "length_ang": 1.769, "bond_order": 0.79, "charge": -0.87, "hydrogen_bonds_accepted": 0, "angle_from_the_leaving_atom": 110}, {"atoms": "Ge6–O8", "group": "OH", "length_ang": 1.774, "bond_order": 0.78, "charge": -0.88, "hydrogen_bonds_accepted": 0, "angle_from_the_leaving_atom": 110}, {"atoms": "Ge6–O9", "group": "OH", "length_ang": 1.768, "bond_order": 0.79, "charge": -0.87, "hydrogen_bonds_accepted": 0, "angle_from_the_leaving_atom": 111}], "highest_filled_eV": -11.494, "lowest_empty_eV": 0.254}, "etchant_with_its_waters": {"molecules": "HF + 4 H₂O", "highest_filled_eV": -11.544, "imaginary_modes_counted_as_real_per_cm": ["13i"]}}, "mechanism": "associative: the centre takes a new group, and the bond breaks afterwards", "lowest_path_found": [{"point": "the reactants' complex", "molecules": "Ge₂H₆O₇ + F⁻ + H₃O⁺ + 3 H₂O", "free_energy_at_25_C_kJ_per_mol": {"ωB97M-V": 17.5, "PBE0-D3(BJ)": 7.9, "r²SCAN-D4": 1.5, "LC-ωPBE-D3(BJ)": 18.3, "ωB97M-V in C-PCM": 22.9}, "energy_without_thermal_terms_by_ωB97M-V_kJ_per_mol": -66.6, "centre": "Ge6", "centre's_charge": 1.79, "centre's_neighbours": [{"atoms": "Ge6–O5", "group": "O(Ge), which leaves", "length_ang": 1.774, "bond_order": 0.74, "charge": -0.94, "hydrogen_bonds_accepted": 0}, {"atoms": "Ge6–O7", "group": "OH", "length_ang": 1.771, "bond_order": 0.79, "charge": -0.87, "hydrogen_bonds_accepted": 0, "angle_from_the_leaving_atom": 108}, {"atoms": "Ge6–O8", "group": "OH", "length_ang": 1.775, "bond_order": 0.76, "charge": -0.86, "hydrogen_bonds_accepted": 1, "angle_from_the_leaving_atom": 111}, {"atoms": "Ge6–O9", "group": "OH", "length_ang": 1.763, "bond_order": 0.8, "charge": -0.89, "hydrogen_bonds_accepted": 0, "angle_from_the_leaving_atom": 112}]}, {"point": "saddle 1", "what": "Between the two ends of its descents, Ge6–F10 forms.", "unstable_mode_per_cm": "117i", "that_mode_mostly_changes": ["Ge6–F10"], "free_energy_at_25_C_kJ_per_mol": {"ωB97M-V": 29.2, "PBE0-D3(BJ)": 28.1, "r²SCAN-D4": 17.9, "LC-ωPBE-D3(BJ)": 33.8, "ωB97M-V in C-PCM": 31.4}, "energy_without_thermal_terms_by_ωB97M-V_kJ_per_mol": -47.9, "centre": "Ge6", "centre's_charge": 1.77, "centre's_neighbours": [{"atoms": "Ge6–O5", "group": "O(Ge), which leaves", "length_ang": 1.767, "bond_order": 0.74, "charge": -0.93, "hydrogen_bonds_accepted": 0}, {"atoms": "Ge6–O7", "group": "OH", "length_ang": 1.79, "bond_order": 0.73, "charge": -0.84, "hydrogen_bonds_accepted": 1, "angle_from_the_leaving_atom": 118}, {"atoms": "Ge6–O8", "group": "OH", "length_ang": 1.774, "bond_order": 0.78, "charge": -0.87, "hydrogen_bonds_accepted": 0, "angle_from_the_leaving_atom": 112}, {"atoms": "Ge6–O9", "group": "OH", "length_ang": 1.798, "bond_order": 0.71, "charge": -0.84, "hydrogen_bonds_accepted": 1, "angle_from_the_leaving_atom": 102}, {"atoms": "Ge6–F10", "group": "F", "length_ang": 2.478, "bond_order": 0.14, "charge": -0.65, "hydrogen_bonds_accepted": 1, "angle_from_the_leaving_atom": 81}]}, {"point": "intermediate 1", "what": "an adduct", "molecules": "Ge₂H₆O₇F⁻ + H₃O⁺ + 3 H₂O", "free_energy_at_25_C_kJ_per_mol": {"ωB97M-V": 11.1, "PBE0-D3(BJ)": 11.1, "r²SCAN-D4": -2.0, "LC-ωPBE-D3(BJ)": 16.3, "ωB97M-V in C-PCM": 9.5}, "energy_without_thermal_terms_by_ωB97M-V_kJ_per_mol": -73.5, "centre": "Ge6", "centre's_charge": 1.76, "centre's_neighbours": [{"atoms": "Ge6–O5", "group": "O(Ge), which leaves", "length_ang": 1.889, "bond_order": 0.54, "charge": -0.92, "hydrogen_bonds_accepted": 1}, {"atoms": "Ge6–O7", "group": "OH", "length_ang": 1.797, "bond_order": 0.74, "charge": -0.88, "hydrogen_bonds_accepted": 0, "angle_from_the_leaving_atom": 89}, {"atoms": "Ge6–O8", "group": "OH", "length_ang": 1.812, "bond_order": 0.69, "charge": -0.85, "hydrogen_bonds_accepted": 1, "angle_from_the_leaving_atom": 91}, {"atoms": "Ge6–O9", "group": "OH", "length_ang": 1.811, "bond_order": 0.69, "charge": -0.84, "hydrogen_bonds_accepted": 1, "angle_from_the_leaving_atom": 91}, {"atoms": "Ge6–F10", "group": "F", "length_ang": 1.879, "bond_order": 0.47, "charge": -0.65, "hydrogen_bonds_accepted": 0, "angle_from_the_leaving_atom": 179}]}, {"point": "saddle 2", "what": "Between the two ends of its descents, Ge6–O5 breaks and H29 moves from O14 to O5.", "unstable_mode_per_cm": "667i", "that_mode_mostly_changes": ["O5–H29", "O14–H29"], "free_energy_at_25_C_kJ_per_mol": {"ωB97M-V": 34.0, "PBE0-D3(BJ)": 37.5, "r²SCAN-D4": 22.2, "LC-ωPBE-D3(BJ)": 40.7, "ωB97M-V in C-PCM": 51.0}, "energy_without_thermal_terms_by_ωB97M-V_kJ_per_mol": -40.4, "centre": "Ge6", "centre's_charge": 1.76, "centre's_neighbours": [{"atoms": "Ge6–O5", "group": "O(Ge), which leaves", "length_ang": 2.049, "bond_order": 0.39, "charge": -0.88, "hydrogen_bonds_accepted": 1}, {"atoms": "Ge6–O7", "group": "OH", "length_ang": 1.807, "bond_order": 0.71, "charge": -0.85, "hydrogen_bonds_accepted": 1, "angle_from_the_leaving_atom": 89}, {"atoms": "Ge6–O8", "group": "OH", "length_ang": 1.78, "bond_order": 0.77, "charge": -0.89, "hydrogen_bonds_accepted": 0, "angle_from_the_leaving_atom": 90}, {"atoms": "Ge6–O9", "group": "OH", "length_ang": 1.795, "bond_order": 0.73, "charge": -0.87, "hydrogen_bonds_accepted": 0, "angle_from_the_leaving_atom": 91}, {"atoms": "Ge6–F10", "group": "F", "length_ang": 1.835, "bond_order": 0.51, "charge": -0.65, "hydrogen_bonds_accepted": 0, "angle_from_the_leaving_atom": 179}], "other_changing_bonds": [{"atoms": "O5–H29", "length_ang": 1.249, "bond_order": 0.38}, {"atoms": "O14–H29", "length_ang": 1.18, "bond_order": 0.45}]}, {"point": "the products' complex", "molecules": "GeH₄O₄ + GeH₃O₃F + 4 H₂O", "free_energy_at_25_C_kJ_per_mol": {"ωB97M-V": 10.5, "PBE0-D3(BJ)": 5.3, "r²SCAN-D4": 2.8, "LC-ωPBE-D3(BJ)": 14.5, "ωB97M-V in C-PCM": 9.9}, "energy_without_thermal_terms_by_ωB97M-V_kJ_per_mol": -67.4, "centre": "Ge6", "centre's_charge": 1.84, "centre's_neighbours": [{"atoms": "Ge6–O5", "group": "OH(Ge), which leaves", "length_ang": 3.654, "bond_order": 0, "charge": -0.86, "hydrogen_bonds_accepted": 1}, {"atoms": "Ge6–O7", "group": "OH", "length_ang": 1.754, "bond_order": 0.82, "charge": -0.89, "hydrogen_bonds_accepted": 0}, {"atoms": "Ge6–O8", "group": "OH", "length_ang": 1.767, "bond_order": 0.77, "charge": -0.85, "hydrogen_bonds_accepted": 1}, {"atoms": "Ge6–O9", "group": "OH", "length_ang": 1.756, "bond_order": 0.82, "charge": -0.89, "hydrogen_bonds_accepted": 0}, {"atoms": "Ge6–F10", "group": "F", "length_ang": 1.762, "bond_order": 0.62, "charge": -0.58, "hydrogen_bonds_accepted": 0}]}], "barrier": {"at_25_C_kJ_per_mol": {"ωB97M-V": 35.7, "PBE0-D3(BJ)": 37.5, "r²SCAN-D4": 31.1, "LC-ωPBE-D3(BJ)": 40.7, "ωB97M-V in C-PCM": 51.0}, "range_over_the_methods_kJ_per_mol": 19.9, "that_range_as_percent_of_ωB97M-V's_barrier": 56, "by_ωB97M-V_it_runs": "from intermediate 2, a side well that is reached more easily than that top, to saddle 2", "its_parts_by_ωB97M-V_kJ_per_mol": {"energy_in_a_vacuum": 152.4, "the_continuum": -104.0, "zero_point_energy": -11.3, "thermal_enthalpy": -0.1, "minus_T_times_entropy": -1.4}, "the_same_rise_by_the_structures'_B3LYP-D4_kJ_per_mol": 34.4}, "rates": [{"celsius": 25, "barrier_by_ωB97M-V_kJ_per_mol": 35.7, "log10_of_the_rate_per_second_with_1_mol_per_L_of_etchant": {"ωB97M-V": 6.5, "PBE0-D3(BJ)": 6.2, "r²SCAN-D4": 7.3, "LC-ωPBE-D3(BJ)": 5.7, "ωB97M-V in C-PCM": 3.9}, "log10_of_the_dilute_rate_constant_from_the_separate_reactants_by_ωB97M-V_L_per_mol_s": 6.8}, {"celsius": 80, "barrier_by_ωB97M-V_kJ_per_mol": 46.5, "log10_of_the_rate_per_second_with_1_mol_per_L_of_etchant": {"ωB97M-V": 6.0, "PBE0-D3(BJ)": 5.5, "r²SCAN-D4": 7.7, "LC-ωPBE-D3(BJ)": 5.0, "ωB97M-V in C-PCM": 3.5}}], "other_minima": [{"point": "intermediate 2", "what": "an adduct", "molecules": "Ge₂H₇O₇F + 4 H₂O", "free_energy_at_25_C_kJ_per_mol": {"ωB97M-V": -1.6, "PBE0-D3(BJ)": 5.0, "r²SCAN-D4": -8.9, "LC-ωPBE-D3(BJ)": 8.3, "ωB97M-V in C-PCM": 3.5}, "energy_without_thermal_terms_by_ωB97M-V_kJ_per_mol": -88.7, "centre": "Ge6", "centre's_charge": 1.77, "centre's_neighbours": [{"atoms": "Ge6–O5", "group": "O(Ge), which leaves", "length_ang": 1.78, "bond_order": 0.71, "charge": -0.94, "hydrogen_bonds_accepted": 0}, {"atoms": "Ge6–O7", "group": "OH", "length_ang": 1.795, "bond_order": 0.73, "charge": -0.84, "hydrogen_bonds_accepted": 1, "angle_from_the_leaving_atom": 122}, {"atoms": "Ge6–O8", "group": "OH₂", "length_ang": 2.013, "bond_order": 0.41, "charge": -0.71, "hydrogen_bonds_accepted": 0, "angle_from_the_leaving_atom": 91}, {"atoms": "Ge6–O9", "group": "OH", "length_ang": 1.783, "bond_order": 0.77, "charge": -0.87, "hydrogen_bonds_accepted": 0, "angle_from_the_leaving_atom": 116}, {"atoms": "Ge6–F10", "group": "F", "length_ang": 1.859, "bond_order": 0.48, "charge": -0.61, "hydrogen_bonds_accepted": 1, "angle_from_the_leaving_atom": 91}]}], "ways_into_side_wells": [{"from": "intermediate 1", "to": "intermediate 2", "point": "saddle 3", "what": "Between the two ends of its descents, H21 moves from O13 to O8.", "unstable_mode_per_cm": "317i", "that_mode_mostly_changes": ["O8–H21", "O13–H21"], "free_energy_at_25_C_kJ_per_mol": {"ωB97M-V": 12.9, "PBE0-D3(BJ)": 12.7, "r²SCAN-D4": -2.7, "LC-ωPBE-D3(BJ)": 19.5, "ωB97M-V in C-PCM": 21.2}, "energy_without_thermal_terms_by_ωB97M-V_kJ_per_mol": -71.5, "centre": "Ge6", "centre's_charge": 1.77, "centre's_neighbours": [{"atoms": "Ge6–O5", "group": "O(Ge), which leaves", "length_ang": 1.793, "bond_order": 0.7, "charge": -0.94, "hydrogen_bonds_accepted": 0}, {"atoms": "Ge6–O7", "group": "OH", "length_ang": 1.809, "bond_order": 0.7, "charge": -0.84, "hydrogen_bonds_accepted": 1, "angle_from_the_leaving_atom": 122}, {"atoms": "Ge6–O8", "group": "OH", "length_ang": 1.925, "bond_order": 0.51, "charge": -0.79, "hydrogen_bonds_accepted": 1, "angle_from_the_leaving_atom": 90}, {"atoms": "Ge6–O9", "group": "OH", "length_ang": 1.791, "bond_order": 0.76, "charge": -0.88, "hydrogen_bonds_accepted": 0, "angle_from_the_leaving_atom": 117}, {"atoms": "Ge6–F10", "group": "F", "length_ang": 1.884, "bond_order": 0.46, "charge": -0.61, "hydrogen_bonds_accepted": 1, "angle_from_the_leaving_atom": 91}], "other_changing_bonds": [{"atoms": "O8–H21", "length_ang": 1.287, "bond_order": 0.35}, {"atoms": "O13–H21", "length_ang": 1.143, "bond_order": 0.48}]}], "net_reaction": {"about": "That bond's reaction with the neutral reagent, between separate molecules in the continuum with no explicit water, each at 1 mol/L but for water, which is pure. Against eight measured equilibria, ωB97M-V's net reactions are 28 kJ/mol (109%) too favourable for the four in which HF replaces a borate's OH, and 6 (47%) off on average for the rest. Against the NBS tables (Wagman et al., J. Phys. Chem. Ref. Data 11, Suppl. 2, 1982), ωB97M-V in SMD hydrates a lone HF 14 kJ/mol (43%) too weakly, and a water 4 kJ/mol (16%) too strongly, which by itself makes the side with HF too high.", "smiles": "F + [OH][Ge]([OH])([OH])[O][Ge]([OH])([OH])[OH] >> [OH][Ge]([OH])([OH])[F] + [OH][Ge]([OH])([OH])[OH]", "free_energy_at_25_C_kJ_per_mol": {"ωB97M-V": -29.3, "PBE0-D3(BJ)": -27.7, "r²SCAN-D4": -31.4, "LC-ωPBE-D3(BJ)": -28.6, "CCSD(T)": -25.0, "ωB97M-V in C-PCM": -22.6}, "energy_without_thermal_terms_by_ωB97M-V_kJ_per_mol": -16.0}, "other_saddles_or_held_points": {"about": "These are the structures' own B3LYP-D4 energies, with no thermal terms, above the reactants' complex. None is on the paths above.", "list": [{"between": ["the products' complex", "an adduct"], "is_a_saddle": true, "energy_kJ_per_mol": 22.2, "changing_bonds_ang": ["O–Ge 2.82"]}, {"between": ["the reactants' complex", "intermediate 2"], "is_a_saddle": true, "energy_kJ_per_mol": 38.7, "changing_bonds_ang": ["Ge–F 2.54", "O–H 1.02"]}, {"between": ["an adduct", "an adduct"], "is_a_saddle": true, "energy_kJ_per_mol": 47.3, "changing_bonds_ang": ["O–H 1.24", "O–H 1.17"]}, {"between": ["the products' complex", "an adduct"], "is_a_saddle": true, "energy_kJ_per_mol": 52.5, "changing_bonds_ang": ["O–Ge 2.92"]}, {"between": ["intermediate 1", "an adduct"], "is_a_saddle": true, "energy_kJ_per_mol": 52.8, "changing_bonds_ang": ["Ge–O 2.62"]}, {"between": ["intermediate 1", "an adduct"], "is_a_saddle": true, "energy_kJ_per_mol": 58.6, "changing_bonds_ang": ["O–H 4.65"]}]}, "starts_in_the_search": 10195, "series": ["Ge–OGe(OH)₃, with OH or F on the centre, in which what changes is the number of F groups on the centre", "Ge(OH)₃ bound to a bridge or a halogen, in which what changes is the group that leaves", "M(OH)₃–OM(OH)₃, in which what changes is the element M", "Ge(OH)₃–OGe(OH)₃ with each etchant"], "structures_ang": {"the separate cluster": ["O -1.713 0.677 0.645", "Ge -0.489 -0.357 1.429", "O 0.066 0.239 2.997", "O -1.063 -1.975 1.843", "O 0.837 -0.387 0.258", "Ge 0.955 0.186 -1.424", "O 2.352 1.255 -1.607", "O -0.570 0.955 -1.904", "O 1.410 -1.136 -2.508", "H -2.595 0.633 1.051", "H 0.411 1.146 2.950", "H -1.401 -2.460 1.071", "H 2.268 2.072 -1.087", "H -1.192 0.974 -1.143", "H 0.725 -1.821 -2.571"], "the reactants' complex": ["O -2.024 -3.062 -1.627", "Ge -1.124 -1.623 -1.119", "O -0.279 -1.157 -2.590", "O 0.003 -2.044 0.190", "O -2.282 -0.384 -0.597", "Ge -2.180 1.182 0.229", "O -3.657 2.094 -0.126", "O -0.707 2.059 -0.232", "O -2.244 1.002 1.982", "F 0.708 1.226 -2.250", "O 2.613 -1.816 -0.561", "O 0.025 -0.474 2.392", "O 1.439 1.630 1.371", "O 2.588 0.742 -0.804", "H -2.447 -3.523 -0.884", "H 0.114 -0.242 -2.510", "H -0.047 -1.466 1.001", "H -3.735 2.329 -1.065", "H -0.258 1.734 -1.065", "H 0.628 1.943 0.893", "H 0.313 -0.889 3.220", "H 1.684 -1.991 -0.263", "H 3.183 -2.126 0.160", "H 0.672 0.244 2.195", "H -1.482 0.449 2.287", "H 1.784 2.390 1.865", "H 2.271 1.100 0.086", "H 1.796 0.952 -1.477", "H 2.645 -0.279 -0.704"], "saddle 1": ["O -1.578 0.572 1.818", "Ge -0.789 1.547 0.577", "O -0.187 3.055 1.252", "O -2.031 1.993 -0.630", "O 0.446 0.619 -0.293", "Ge 1.702 -0.538 0.159", "O 1.181 -2.166 0.694", "O 3.113 -0.457 -0.913", "O 2.301 0.153 1.707", "F 0.916 -1.633 -1.920", "O -2.727 0.120 -2.495", "O -1.421 -1.965 -1.681", "O 2.340 2.828 2.120", "O -1.555 -2.027 0.983", "H -1.641 -0.382 1.556", "H 0.757 2.996 1.575", "H -1.824 2.827 -1.084", "H 1.108 -2.734 -0.093", "H 2.869 -0.857 -1.766", "H 2.960 -0.404 2.151", "H -0.331 -1.796 -1.818", "H -2.484 0.834 -1.855", "H -2.407 0.429 -3.357", "H -1.581 -2.020 -0.695", "H -1.927 -1.150 -2.021", "H 2.434 1.854 1.973", "H 2.969 3.239 1.508", "H -2.024 -2.729 1.459", "H -0.591 -2.206 1.089"], "intermediate 1": ["O -1.979 -0.083 -2.381", "Ge -1.750 0.252 -0.638", "O -3.231 -0.139 0.258", "O -1.401 1.981 -0.654", "O -0.395 -0.696 -0.011", "Ge -0.177 -1.554 1.657", "O 1.092 -2.587 0.913", "O -1.916 -2.063 1.657", "O 0.262 0.021 2.436", "F 0.068 -2.416 3.309", "O 2.562 1.964 -0.491", "O 0.468 0.184 -3.645", "O 0.518 2.391 1.225", "O 1.687 -0.251 -1.418", "H -2.411 -0.938 -2.543", "H -3.007 -0.876 0.879", "H -0.743 2.220 0.050", "H 1.453 -3.185 1.586", "H 0.609 -0.504 -4.314", "H 0.463 -0.101 3.377", "H -2.145 -2.496 2.495", "H 3.398 1.865 -0.009", "H 2.078 0.635 -1.065", "H 0.431 1.550 1.750", "H -0.458 0.059 -3.325", "H 1.883 2.199 0.195", "H 0.476 3.120 1.861", "H 0.883 -0.475 -0.812", "H 1.280 -0.077 -2.343"], "saddle 2": ["O -2.515 -0.951 1.342", "Ge -2.070 -0.229 -0.199", "O -3.223 -0.958 -1.326", "O -2.109 1.559 -0.207", "O -0.364 -0.536 -0.610", "Ge 0.641 0.254 -2.212", "O 0.364 1.912 -1.547", "O 2.098 -0.655 -1.744", "O -0.556 -0.460 -3.344", "F 1.552 0.995 -3.622", "O -0.822 -0.056 3.328", "O 2.040 -2.620 0.246", "O 1.965 2.110 0.714", "O 1.004 -0.233 1.373", "H -1.951 -0.631 2.088", "H -3.168 -0.575 -2.218", "H -2.997 1.948 -0.264", "H -0.481 1.959 -1.052", "H 1.971 -1.344 -1.052", "H -1.027 -1.210 -2.951", "H 2.905 2.114 0.478", "H -0.705 -0.619 4.111", "H -1.014 0.831 3.673", "H 2.945 -2.924 0.415", "H 1.859 -1.961 0.942", "H 1.449 0.662 1.213", "H 1.480 2.155 -0.146", "H 0.393 -0.133 2.155", "H 0.335 -0.404 0.416"], "the products' complex": ["O -2.686 -0.653 -0.553", "Ge -1.808 0.378 -1.693", "O -1.345 1.961 -1.066", "O -2.926 0.819 -3.002", "O -0.417 -0.551 -2.306", "Ge 0.534 -2.433 0.679", "O 0.404 -2.751 -1.041", "O -0.966 -1.719 1.280", "O 1.997 -1.650 1.254", "F 0.663 -4.043 1.384", "O 2.340 0.795 0.182", "O -0.661 0.191 3.162", "O 0.136 1.958 1.218", "O 1.867 0.791 -2.513", "H -2.078 -1.057 0.117", "H -0.825 1.919 -0.222", "H -3.210 0.052 -3.525", "H 0.076 -1.944 -1.533", "H -1.473 0.400 3.651", "H 2.145 -0.751 0.845", "H -0.832 -1.063 2.016", "H 3.152 1.226 0.490", "H 1.761 1.705 -2.816", "H -0.174 1.382 1.959", "H 0.012 0.022 3.842", "H 1.590 1.303 0.589", "H 0.212 2.850 1.590", "H 0.410 0.002 -2.435", "H 2.104 0.860 -1.555"], "intermediate 2": ["O 0.230 2.850 -0.817", "Ge -0.259 1.635 0.386", "O -0.397 2.363 1.994", "O -1.800 1.003 -0.228", "O 0.991 0.395 0.478", "Ge 1.074 -1.348 0.125", "O -0.396 -2.373 0.050", "O 0.946 -0.983 -1.850", "O 2.703 -1.984 -0.219", "F 1.192 -1.738 1.939", "O 2.034 1.352 -2.455", "O -2.392 -0.979 1.482", "O -1.534 -0.487 -2.506", "O -0.484 -0.060 3.362", "H 0.712 3.597 -0.423", "H -1.721 0.122 -1.748", "H -2.137 0.292 0.393", "H -1.785 -1.604 1.029", "H 1.950 1.571 -3.396", "H 3.125 -2.282 0.604", "H -0.002 -0.816 -2.166", "H 1.434 -0.136 -2.098", "H 1.436 1.976 -1.988", "H -1.867 -0.669 2.252", "H -0.407 1.627 2.653", "H -0.736 -2.508 -0.849", "H -1.637 0.052 -3.305", "H 0.206 -0.648 2.985", "H -0.480 -0.219 4.317"], "saddle 3": ["O -0.284 2.983 -0.503", "Ge -0.266 1.525 0.516", "O -0.199 2.018 2.210", "O -1.788 0.717 0.066", "O 1.123 0.526 0.088", "Ge 1.382 -1.235 -0.123", "O 0.062 -2.435 0.180", "O 0.932 -1.074 -1.988", "O 3.035 -1.756 -0.579", "F 1.820 -1.414 1.701", "O -0.708 2.366 -3.181", "O -1.920 -1.348 1.779", "O -1.243 -0.092 -2.441", "O 0.110 -0.364 3.483", "H 0.460 3.583 -0.328", "H -1.594 0.110 -1.527", "H -1.960 -0.044 0.696", "H -1.261 -1.856 1.251", "H 1.074 -1.891 -2.492", "H 3.547 -1.969 0.218", "H -0.226 -0.580 -2.257", "H 0.118 2.442 -3.683", "H -0.493 2.692 -2.276", "H -1.385 -1.012 2.529", "H -0.066 1.223 2.790", "H -0.394 -2.646 -0.650", "H -1.049 0.822 -2.830", "H 0.811 -0.791 2.938", "H 0.361 -0.497 4.409"]}, "run_times": ["search by a learned potential (OrbMol-v2) plus a model of solvation (29 atoms): 754 s on 32 vCPUs (AMD EPYC).", "convergence of saddles, with the descents to their ends, by B3LYP-D4 in C-PCM water, in PySCF, 10 runs (29 atoms): 488 to 1,366 s each on 16 vCPUs (AMD EPYC, Intel Xeon).", "relaxation of the lowest candidates by B3LYP-D4 in C-PCM water, in PySCF, 4 runs (29 atoms): 511 to 624 s each on 16 vCPUs (AMD EPYC, Intel Xeon).", "vibrations by B3LYP-D4 in C-PCM water, in PySCF, 7 runs (29 atoms): 963 to 1,405 s each on 32 vCPUs (AMD EPYC, Intel Xeon).", "def2-TZVPD single points in PySCF, in four functionals in SMD water, and in ωB97M-V also in C-PCM and a vacuum, 13 runs (29 atoms): 819 to 1,339 s each on 8 vCPUs (AMD EPYC, Intel Xeon).", "search by a learned potential (OrbMol-v2) plus a model of solvation, 3 runs (14 to 15 atoms): 130 to 386 s each on 16 vCPUs (AMD EPYC, Intel Xeon).", "relaxation of the lowest candidates by B3LYP-D4 in C-PCM water, in PySCF (15 atoms): 366 s on 8 vCPUs (Intel Xeon).", "vibrations by B3LYP-D4 in C-PCM water, in PySCF (15 atoms): 256 s on 16 vCPUs (AMD EPYC).", "relaxation of the lowest candidates by B3LYP-D4 in C-PCM water, in PySCF, 5 runs (2 to 14 atoms): 12 to 144 s each on 4 vCPUs (AMD EPYC, Intel Xeon).", "vibrations by B3LYP-D4 in C-PCM water, in PySCF, 5 runs (2 to 14 atoms): 7 to 233 s each on 4 vCPUs (AMD EPYC).", "def2-TZVPD single points in PySCF, in four functionals in SMD water, and in ωB97M-V also in C-PCM and a vacuum, 6 runs (2 to 15 atoms): 11 to 336 s each on 4 vCPUs (AMD EPYC).", "search by a learned potential (OrbMol-v2) plus a model of solvation, 3 runs (2 to 9 atoms): 11 to 198 s each on 4 vCPUs (AMD EPYC, Intel Xeon)."]}